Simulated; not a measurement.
{"molecule": "ZrCl", "what": "The cross section and rate for the ionisation of zirconium monochloride by electrons, with its polarisability, in the gas", "formula": "ClZr", "about": "Each species is calculated as one molecule in vacuum, in its lowest form found. Molecules are chosen to fill series, and some have never been made.", "series": ["The ions of MCl, in the gas", "The ions of ZrX, in the gas", "The ions of ZrCpₙCl, in the gas", "The ions of ZrHₙCl, in the gas", "The ions of ZrFₙCl, in the gas", "The ions of ZrClₙ, in the gas", "The ions of ZrClBrₙ, in the gas", "The ions of ZrCl(NH2)ₙ, in the gas", "The ions of ZrCl(NMe2)ₙ, in the gas", "The ions of ZrCl(OH)ₙ, in the gas", "The ions of ZrCl(OMe)ₙ, in the gas"], "method": {"structure": "The lowest form found of the neutral, a quartet, from starts that the learned potential OrbMol-v2 proposed. It was relaxed in ωB97X-D3(BJ), in PySCF.", "cross_section": "The binary-encounter-Bethe (BEB) model of Kim and Rudd (Phys. Rev. A 50, 3954), a formula with no fitted constant, on the binding and kinetic energies of Hartree–Fock orbitals from PySCF 2.15.1. Those are in def2-TZVP. The level with the largest share (98%) of the orbital that ωB97X-D3(BJ)'s ion lacks is moved to ωB97M-V's vertical ionisation energy, as is any that lies above that, and the others keep Hartree–Fock's energies, which are often too deep. The rates depend strongly on those levels, so they're rougher than the peak. It's the total over all the ions that a collision gives, but leaves out excitation followed by autoionisation. Orbitals of like energies are listed together. Atoms beyond Ne have that basis uncontracted, and SBKJC core potentials, after Huo and Kim (Chem. Phys. Lett. 319, 576). Ionisation from those cores is left out.", "on_G₀W₀'s_levels": "The same sum, on ωB97X-D3(BJ)'s orbitals in that basis, with their binding energies from PySCF's G₀W₀ (density-fitted, by analytic continuation), and with no level moved. Each estimates a band of the photoelectron spectrum, without spin–orbit coupling, though beyond about 20 eV a real band often breaks up into satellites. Levels that DFT puts deeper than 40 eV only keep DFT's energies, and are marked so. A level's make-up is Löwdin's, in the free atoms' orbitals. Each spin has levels of its own, which only roughly stand for the ion's multiplets.", "dipole_and_polarisability": "ωB97M-V without its VV10 term, in PySCF, with all electrons in x2c-TZVPPall and diffuse functions. The polarisability is the electronic part alone, from the dipole in small static fields."}, "checks_against_measurements": ["On 1 measured peak cross section of a transition metal's compound, BEB on Hartree–Fock's levels is off by 0.30 Å² (2.0%), but that is too few to judge. BEB on G₀W₀'s levels is off by 9.7%.", "The rates, and the cross sections away from the peak, aren't checked.", "On 23 measured first photoelectron bands of transition metals' compounds (mostly closed shells), G₀W₀ is off by a mean of 0.25 eV (2.6%) and at most 0.7 eV, which passes the limit of 5% that was set beforehand. Their deeper levels aren't checked.", "On 16 measured polarisabilities (of hydrides, halides, three metallocenes and OsO4), ωB97M-V is off by a mean of 0.31 Å³ (3.6%), which passes the limit of 6% that was set beforehand, as do its trends. It had no case like this one, so this counts as unchecked."], "doubts": ["Some of these results are doubtful; see the notes after them."], "vertical_ionisation_energy_eV": {"ωB97M-V": 6.63, "PBE0-D3(BJ)": 6.76, "r²SCAN-D4": 6.79, "B2GP-PLYP-D3(BJ)": 6.58, "CCSD(T)": 6.61}, "Hartree–Fock_orbitals_[binding_eV,kinetic_eV,electrons]": [[6.8, 10.4, 1], [8.3, 36.2, 2, "moved to the ionisation energy"], [12.0, 22.2, 4], [12.8, 25.1, 2], [27.9, 16.0, 2], [38.8, 41.7, 2], [39.7, 40.1, 1], [42.0, 40.2, 3], [66.7, 27.7, 1], [68.9, 27.3, 1]], "BEB_cross_section_Å²": {"8 eV": 0.807, "10 eV": 2.0, "12 eV": 2.96, "15 eV": 4.79, "20 eV": 7.04, "30 eV": 9.22, "50 eV": 10.3, "70 eV": 10.1, "100 eV": 9.34, "200 eV": 6.94, "500 eV": 3.9, "1000 eV": 2.32}, "its_peak": {"eV": 54, "Å²": 10.3}, "BEB_rate_coefficient_for_Maxwellian_electrons_m³_per_s": {"kT = 2 eV": {"value": 2.1e-15, "with_the_methods'_highest_and_lowest_ionisation_energies": [2e-15, 2.1e-15]}, "kT = 3 eV": {"value": 9e-15, "with_the_methods'_highest_and_lowest_ionisation_energies": [8.6e-15, 9.1e-15]}, "kT = 5 eV": {"value": 3.4e-14, "with_the_methods'_highest_and_lowest_ionisation_energies": [3.3e-14, 3.4e-14]}, "kT = 10 eV": {"value": 1.1e-13, "with_the_methods'_highest_and_lowest_ionisation_energies": [1.1e-13, 1.1e-13]}}, "on_G₀W₀'s_levels": {"G₀W₀_levels_[binding_eV,kinetic_eV,electrons,make-up]": [[6.9, 35.9, 2, "91% Zr 4d"], [7.0, 13.1, 1, "79% Zr 5s"], [11.3, 22.3, 4, "91% Cl 3p"], [12.0, 25.5, 2, "86% Cl 3p"], [23.6, 15.9, 2, "91% Cl 3s"], [35.4, 41.4, 2, "100% Zr 4p"], [36.1, 40.1, 1, "98% Zr 4p"], [37.1, 40.4, 3, "99% Zr 4p"], [60.0, 27.7, 2, "100% Zr 4s", "DFT's"]], "BEB_cross_section_Å²": {"8 eV": 0.602, "10 eV": 1.69, "12 eV": 2.74, "15 eV": 4.72, "20 eV": 7.05, "30 eV": 9.4, "50 eV": 10.7, "70 eV": 10.5, "100 eV": 9.73, "200 eV": 7.25, "500 eV": 4.07, "1000 eV": 2.42}, "its_peak": {"eV": 55, "Å²": 10.7}, "BEB_rate_coefficient_for_Maxwellian_electrons_m³_per_s": {"kT = 2 eV": 1.8e-15, "kT = 3 eV": 8.2e-15, "kT = 5 eV": 3.3e-14, "kT = 10 eV": 1.1e-13}, "agreement": "Its first level, at 6.85 eV, is 3% above ωB97M-V's vertical ionisation energy without its spin–orbit shift. Its peak is 4% above that on Hartree–Fock's levels, and its rate at kT = 3 eV is 8% below theirs."}, "in_ωB97M-V": {"dipole_moment_D": 4.0, "mean_polarisability_Å³": 17.8}, "atoms_in_ωB97X-D3(BJ)_Å": "Zr 0.000 0.000 0.000; Cl -2.325 -0.002 -0.396", "notes_on_the_results": {"doubts": ["The doublet of ZrCl lies too close to its quartet to be sure of its spin."]}, "run_times": ["ωB97X-D3(BJ) relaxations of a neutral species, with its vibrations, and its single points in four functionals and with spin–orbit coupling, and its ions at that structure, its Hartree–Fock orbitals and its dipole in small fields, in PySCF (2 atoms): 316 s on 4 vCPUs (AMD EPYC).", "ωB97X-D3(BJ) single points of a neutral and its cation, with the neutral's Hartree–Fock orbitals and G0W0 levels, in PySCF (2 atoms): 47 s on 4 vCPUs (Intel Xeon)."]}